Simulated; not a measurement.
{"formula": "Cu6InO8Cl", "space_group": "Fm-3m", "property": "relaxed structure and formation energy", "method": {"name": "r²SCAN", "program": "dft", "known_error": "On oxides and halides in our tests, it missed measured formation enthalpies by 0.07 eV per atom and volumes by 1% on average. Its competing phases and elements may have used one too. Put on one zero, their energies agreed within 0.13 meV per atom in nine of ten, but about one magnetic run in fifty ended in another state."}, "notes": ["A learned potential took the relaxation's first steps, and DFT finished it. No distortion of lower symmetry was looked for, except any that an order of spins or orbitals brings, so the crystal may be unstable against one.", "The hull is built from a list of measured and predicted phases of these elements, in the same method. Most of those were relaxed by a learned potential and then loosely by DFT, which in a few left the potential's cell as it was.", "In our tests the cohesive energies of 22 transition metals missed by 0.4 eV per atom on average, and a compound carries its elements' errors in proportion.", "The states at the Fermi level are averaged over about 0.1 eV.", "Our list of phases has no other structure of this formula, so none was compared.", "Without a U, r²SCAN can turn an insulating oxide or halide with moments into a metal.", "r²SCAN can give a metal moments that are too large, or that the real one lacks, and can choose the wrong order."], "caution": "Some of these results are doubtful; see the notes after them.", "values": {"formation_energy_eV_per_atom": -0.973, "energy_above_hull_meV_per_atom": 0, "cohesive_energy_eV_per_atom": 4.08, "band_gap_eV": 0.0, "states_at_fermi_level_per_eV_per_atom": 0.14, "unenhanced_sommerfeld_coefficient_mJ_per_K2_per_mol_of_atoms": 0.32, "density_g_per_cm3": 5.81, "volume_Å3_per_atom": 11.77, "magnetic_order": "ferrimagnetic", "kind_of_order_is_decided_in_this_method": false, "net_moment_μB_per_formula_unit": 2.0, "dimensions_of_bonding": 3, "is_polar": false, "nearest_neighbours_Å": {"Cu–O": 1.9, "In–O": 2.25, "Cu–Cl": 3.22}, "neighbours": {"Cu": "4 O at 1.90 Å, 8 Cu at 3.22 Å, 2 In at 3.22 Å and 2 Cl at 3.22 Å", "In": "8 O at 2.25 Å [InO₈ cube]", "Cl": "12 Cu at 3.22 Å", "O": "3 Cu at 1.90 Å and 1 In at 2.25 Å"}, "lowest_mixture_of_other_formulas": [{"formula": "Cu7O8Cl", "space_group": "Fm-3m", "share_of_atoms": 0.667, "formation_energy_eV_per_atom": -0.733, "structure_is_by_analogy": true}, {"formula": "In2O3", "space_group": "Ia-3", "share_of_atoms": 0.156, "formation_energy_eV_per_atom": -1.851, "structure_is_from": "the Materials Project"}, {"formula": "CuO", "space_group": "C2/c", "share_of_atoms": 0.146, "formation_energy_eV_per_atom": -0.771, "structure_is_from": "the Materials Project"}, {"formula": "CuCl2", "space_group": "C2/m", "share_of_atoms": 0.031, "formation_energy_eV_per_atom": -0.755, "structure_is_from": "the Materials Project"}], "energy_above_that_mixture_meV_per_atom": -58}, "structure": {"cell": {"a": 9.099}, "sites": [["Cu", "24d", 0, 0.25, 0.25], ["In", "4a", 0, 0, 0], ["Cl", "4b", 0.5, 0.5, 0.5], ["O", "32f", 0.1427, 0.1427, 0.1427]], "relaxed_in": "r²SCAN", "before_relaxation": {"source": "a calculated one from the Materials Project", "space_group": "Fm-3m", "cell": {"a": 9.225}, "sites": [["Cu", "24d", 0, 0.25, 0.25], ["In", "4a", 0, 0, 0], ["Cl", "4b", 0.5, 0.5, 0.5], ["O", "32f", 0.1425, 0.1425, 0.1425]]}}, "notes_on_the_results": {"notes": ["Through its 2 Cl and 4 O, Cu shares edges with 8 Cu and 2 In, and corners with 14 Cu (Cu–Cl–Cu 90 to 180°). Through its 8 O, In shares edges with 12 Cu.", "The formation energy is relative to fcc Cu, tetragonal In, Cl₂ molecules and O₂ molecules.", "The relaxed crystal is itself among the listed phases, one from the Materials Project, and the Materials Project or the COD lists a sample in its space group.", "The magnetic order is undecided, since the lowest states are too close to rank with confidence.", "In its magnetic order, a distortion strains the crystal by up to 0.5% and shifts atoms by up to 0.03 Å, which is averaged out in the structure that is given. Before that averaging, 5/6 of Cu has 4 O at 1.89 Å and 1/6 has 4 O at 1.92 Å."]}, "run_times": {"relaxation_and_ground_state": ["r²SCAN single point, 8 runs (16 atoms): from 8 s (5×5×5 k-mesh, light settings) to 20 s (5×5×5 k-mesh, spin-polarised, light settings) on 4 vCPUs (AMD EPYC), summing to 2.0 min.", "r²SCAN single point, 7 runs (spin-polarised, light settings): from 9 s (16 atoms, 5×5×5 k-mesh) to 41 s (32 atoms, 108 k-points) on 16 vCPUs (AMD EPYC), summing to 2.9 min.", "r²SCAN relaxation, 10 runs (spin-polarised): from 10 s (16 atoms, 6×6×6 k-mesh, 4 steps) to 1.8 min (32 atoms, 108 k-points, 7 steps) on 16 vCPUs (AMD EPYC), summing to 7.3 min.", "r²SCAN single point (32 atoms, 108 k-points, spin-polarised, light settings): 12 min on 16 vCPUs (AMD EPYC).", "r²SCAN single point with band energies, 2 runs (16 atoms, 8×8×8 k-mesh, spin-polarised): 23 s (bands at 12 k-points) and 34 s (bands at 176 k-points) on 16 vCPUs (AMD EPYC).", "Together these used 6.4 vCPU-hours."]}}